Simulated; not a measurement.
{"material": "amorphous SiO₂/largely crystalline HfO₂ with an oxide layer of 75% Rb and 25% Ga", "family": "dipole layers between amorphous silica and largely crystalline hafnia", "design": {"dopant": "Ga", "codopant": "Rb", "share": 75}, "added_cations_1e14_per_cm2": {"Ga": 1.81, "Rb": 5.44}, "method": "Learned potentials made this structure. NEP89 quenched the two films, and PET-MAD relaxed them, and then, with every mass set to 25 u, melted the middle of the stack at 5000 K, held it at 3200 K for 4.5 ps, cooled it to 1400 K in 9 ps and then to 100 K, and relaxed it. r²SCAN at 500 eV (PAW, Γ point, dipole correction) then relaxed it for up to 12 steps, towards 0.12 eV/Å. Atoms tagged 0 stayed where the potentials put them, and those tagged 2 moved as one body. The undoped stacks' and crystalline oxides' values were calculated beforehand in the DFT code, with the same PAW files. A threshold shift is the vacuum step of a blank, which is the same stack with a layer of HfO₂, less this stack's.", "check_against_measurements": "This method missed its check: for six elements, differences between mean shifts were 0.32 V off, where 0.25 was allowed and predicting no change gives 0.44. That supports a large change's direction, and not its size. The other quantities are unchecked. No measured shift was compared for Ga. No measured shift was compared for Rb.", "limits": "There is no silicon channel, gate metal or fixed charge, and the layer was put at the interface by hand. The potentials have no explicit long-range electrostatics. PET-MAD's energies favour large dipoles more than r²SCAN's do, so it probably exaggerates differences between layers. The slab's free faces can set its gap. The melt's height is fixed by an assumed volume for each oxide, which the added thickness mostly repeats.", "note": "This is one small glass. Its step scatters from glass to glass by 0.6 to 1.2 V, depending on the layer, so only the mean of many is a prediction. A state's shares are as the DFT code divides it among the atoms, and another division would give other shares.", "zero_of_the_shifts": "The blank only adds HfO₂ to HfO₂, which should shift nothing, yet its vacuum step lies 0.26 ± 0.05 V from that of the stack with no layer, for an unknown cause. So the zero of these shifts is unsure by about that much, and those from the blank were mostly more negative than the measured ones.", "threshold_shift_of_all_cells_V": {"mean": -1.394, "standard_error": 0.114, "cells": 125, "mean_from_the_stack_with_no_layer": -1.127}, "r2SCAN": {"vacuum_step_hafnia_less_silica_eV": -0.117, "slab_gap_eV": 3.576, "highest_filled_state_shares": {"O": 0.95, "Si": 0.03, "Hf": 0.0, "Rb": 0.02, "Ga": 0.0}, "lowest_empty_state_shares": {"O": 0.64, "Si": 0.16, "Hf": 0.04, "Rb": 0.14, "Ga": 0.03}, "threshold_shift_V": -1.527, "largest_force_left_eV_per_angstrom": 0.717, "dopants": {"Ga": {"effective_coordination_number": 3.97, "oxygen_bond_angstrom": 1.875, "share_of_its_oxygens_on_Si": 0.5, "share_of_its_oxygens_on_Hf": 0.5}, "Rb": {"effective_coordination_number": 6.47, "oxygen_bond_angstrom": 3.079, "share_of_its_oxygens_on_Si": 0.61, "share_of_its_oxygens_on_Hf": 0.47}}, "Si_O_Si_bridges": 44, "oxygens_on_one_Si": 8, "O_O_bonds": 0}, "structure_from_the_learned_potentials": {"cell_angstrom": [10.5, 10.5, 29.0], "elements": "O Si Si O O Si Si O O Si O O Si O O O O O Si O O O O O O O O O Si O O Si O O O Si Si O O O Si O O O Si O O Si O O Si Si Si O Si O O O O Si O O Si Si Si O Si Si O O O O O O Hf O Hf Hf O O O O Hf Hf O Hf O O O O O O Hf Hf O O Hf Hf O O Hf O O Hf Hf O O O O Hf Hf O O Hf O O Hf O O O O O Hf O O Hf O Hf O Hf O O O O Hf O O O Hf O O O O Hf O Rb Rb O O O O Ga Rb Ga O Rb Rb Rb", "tags": "01110100000101101000111101010101000000001111011110100011100101011101100111221122212122111222121122112212222111121121112212121211122222121122112111111111111111", "positions_angstrom": [[0.079, 10.281, 7.545], [5.775, 10.111, 12.261], [6.936, 6.44, 9.824], [0.917, 3.705, 9.7], [1.404, 2.57, 7.341], [7.177, 3.565, 8.951], [5.028, 10.358, 6.909], [2.867, 2.865, 5.231], [10.083, 4.404, 7.565], [9.795, 4.608, 5.953], [2.537, 8.238, 8.314], [8.472, 6.752, 10.295], [1.362, 2.436, 5.72], [8.328, 1.479, 12.23], [10.214, 7.719, 11.998], [9.0, 10.304, 5.386], [8.697, 3.486, 9.711], [5.268, 10.115, 8.489], [1.043, 3.939, 8.141], [8.203, 4.44, 5.602], [8.219, 9.392, 8.995], [6.935, 5.182, 8.821], [9.188, 3.601, 13.962], [0.435, 9.108, 9.817], [4.459, 1.349, 6.606], [10.47, 10.367, 12.115], [0.972, 0.906, 5.329], [6.289, 7.75, 9.129], [0.024, 10.211, 5.908], [2.628, 8.149, 14.04], [4.045, 9.175, 6.376], [9.959, 6.545, 10.883], [6.815, 3.069, 7.385], [0.403, 8.743, 5.386], [2.076, 5.134, 7.746], [9.358, 0.05, 8.597], [3.682, 5.298, 7.968], [0.218, 3.483, 5.193], [10.279, 6.094, 5.504], [7.656, 1.917, 5.266], [4.421, 5.529, 11.123], [4.588, 8.999, 12.44], [0.039, 2.522, 11.629], [9.993, 5.049, 11.489], [0.621, 7.326, 6.127], [3.94, 5.456, 9.56], [6.181, 2.82, 9.965], [6.591, 9.34, 9.296], [4.316, 4.067, 11.786], [2.228, 7.192, 5.916], [0.563, 9.024, 11.473], [4.264, 2.882, 6.077], [7.805, 0.562, 6.131], [8.265, 0.832, 7.676], [9.696, 1.146, 11.493], [5.082, 1.09, 12.187], [6.001, 6.059, 11.119], [6.435, 10.212, 6.127], [4.238, 3.925, 7.335], [3.248, 8.137, 12.578], [4.31, 6.599, 7.215], [0.806, 6.628, 9.961], [3.308, 7.849, 6.925], [10.05, 3.678, 10.597], [1.085, 7.875, 8.94], [9.697, 0.933, 9.882], [7.058, 3.302, 5.814], [8.119, 2.499, 13.598], [3.533, 6.619, 11.979], [5.545, 3.432, 5.198], [0.199, 7.421, 7.711], [6.449, 9.833, 10.805], [4.512, 7.194, 20.248], [3.818, 5.687, 17.959], [4.227, 3.686, 22.281], [0.345, 3.689, 23.756], [0.499, 8.89, 19.599], [5.325, 5.568, 19.375], [5.642, 5.441, 21.798], [3.113, 5.436, 21.993], [2.787, 0.184, 23.804], [4.622, 3.768, 20.117], [6.891, 1.935, 23.382], [9.048, 5.47, 19.307], [8.364, 5.436, 21.994], [6.892, 8.934, 23.382], [4.523, 9.242, 17.881], [1.754, 8.599, 17.773], [7.016, 1.771, 18.789], [8.036, 7.184, 23.805], [5.596, 3.689, 23.754], [5.64, 1.939, 21.796], [3.047, 10.499, 17.907], [1.642, 8.933, 23.383], [0.575, 5.275, 18.52], [9.659, 3.665, 20.19], [1.642, 5.435, 23.384], [4.228, 7.186, 22.283], [6.707, 3.261, 13.198], [1.732, 7.108, 19.868], [1.641, 1.935, 23.382], [0.346, 0.188, 23.755], [7.157, 4.846, 19.183], [9.479, 3.686, 22.282], [9.478, 7.187, 22.282], [0.345, 7.19, 23.758], [0.391, 1.94, 21.798], [1.637, 0.222, 19.376], [6.804, 9.798, 13.438], [2.028, 6.515, 17.864], [8.518, 0.476, 18.539], [3.114, 8.935, 21.994], [9.693, 9.08, 18.118], [0.551, 2.076, 19.722], [8.037, 0.184, 23.804], [1.52, 6.764, 15.968], [7.948, 8.062, 17.549], [1.916, 3.483, 20.016], [2.786, 7.182, 23.806], [3.113, 1.937, 21.993], [10.161, 9.342, 14.898], [8.363, 8.936, 21.994], [1.395, 8.761, 15.614], [2.788, 3.685, 23.807], [9.973, 1.808, 18.075], [9.477, 0.186, 22.28], [4.509, 0.153, 20.139], [5.241, 1.962, 19.537], [9.725, 0.204, 20.209], [4.227, 0.186, 22.281], [5.595, 0.19, 23.754], [0.393, 5.44, 21.799], [8.364, 1.937, 21.992], [5.595, 7.189, 23.757], [8.227, 9.854, 14.919], [0.392, 8.939, 21.798], [7.578, 8.026, 15.564], [6.265, 7.242, 18.36], [6.892, 5.435, 23.383], [5.642, 8.939, 21.799], [8.812, 6.296, 17.521], [7.333, 9.4, 19.238], [8.038, 3.685, 23.806], [5.494, 8.845, 19.576], [9.508, 7.223, 20.175], [8.322, 3.514, 16.707], [5.068, 1.384, 15.29], [7.93, 1.416, 14.781], [2.15, 8.884, 11.613], [2.52, 10.375, 15.991], [7.8, 10.231, 16.791], [1.467, 5.217, 20.246], [1.187, 4.757, 14.066], [5.701, 2.798, 11.762], [4.093, 1.697, 17.928], [3.234, 1.336, 9.873], [4.859, 7.434, 15.825], [7.839, 6.007, 13.644]]}, "structure_after_r2SCAN": {"cell_angstrom": [10.5, 10.5, 29.0], "elements": "O Si Si O O Si Si O O Si O O Si O O O O O Si O O O O O O O O O Si O O Si O O O Si Si O O O Si O O O Si O O Si O O Si Si Si O Si O O O O Si O O Si Si Si O Si Si O O O O O O Hf O Hf Hf O O O O Hf Hf O Hf O O O O O O Hf Hf O O Hf Hf O O Hf O O Hf Hf O O O O Hf Hf O O Hf O O Hf O O O O O Hf O O Hf O Hf O Hf O O O O Hf O O O Hf O O O O Hf O Rb Rb O O O O Ga Rb Ga O Rb Rb Rb", "tags": "01110100000101101000111101010101000000001111011110100011100101011101100111221122212122111222121122112212222111121121112212121211122222121122112111111111111111", "positions_angstrom": [[0.079, 10.281, 7.545], [5.717, 9.962, 12.275], [6.949, 6.416, 9.77], [0.884, 3.7, 9.701], [1.404, 2.57, 7.341], [7.178, 3.528, 8.966], [5.028, 10.358, 6.909], [2.867, 2.865, 5.231], [10.083, 4.404, 7.565], [9.795, 4.608, 5.953], [2.537, 8.238, 8.314], [8.495, 6.738, 10.169], [1.362, 2.436, 5.72], [8.358, 1.151, 12.293], [10.12, 7.712, 11.96], [9.0, 10.304, 5.386], [8.701, 3.442, 9.688], [5.268, 10.115, 8.489], [1.043, 3.939, 8.141], [8.203, 4.44, 5.602], [8.196, 9.418, 9.015], [6.921, 5.133, 8.799], [9.249, 2.951, 14.284], [0.427, 9.081, 9.794], [4.459, 1.349, 6.606], [10.686, 10.368, 12.085], [0.972, 0.906, 5.329], [6.325, 7.7, 8.993], [0.024, 10.211, 5.908], [2.418, 7.952, 14.054], [4.045, 9.175, 6.376], [9.921, 6.502, 10.875], [6.815, 3.069, 7.385], [0.403, 8.743, 5.386], [2.076, 5.134, 7.746], [9.358, 0.05, 8.597], [3.682, 5.298, 7.968], [0.218, 3.483, 5.193], [10.279, 6.094, 5.504], [7.656, 1.917, 5.266], [4.487, 5.478, 11.125], [4.375, 9.06, 12.583], [-0.04, 2.502, 11.656], [9.907, 5.019, 11.501], [0.621, 7.326, 6.127], [3.94, 5.438, 9.563], [6.218, 2.738, 9.967], [6.565, 9.285, 9.276], [4.447, 4.014, 11.775], [2.228, 7.192, 5.916], [0.552, 8.945, 11.448], [4.264, 2.882, 6.077], [7.805, 0.562, 6.131], [8.265, 0.832, 7.676], [9.738, 1.068, 11.519], [5.18, 1.006, 12.254], [6.03, 6.074, 11.064], [6.435, 10.212, 6.127], [4.238, 3.925, 7.335], [3.158, 7.987, 12.63], [4.31, 6.599, 7.215], [0.79, 6.582, 9.967], [3.308, 7.849, 6.925], [10.026, 3.657, 10.611], [1.088, 7.828, 8.959], [9.733, 0.893, 9.896], [7.058, 3.302, 5.814], [8.033, 2.115, 13.689], [3.623, 6.541, 12.021], [5.545, 3.432, 5.198], [0.199, 7.421, 7.711], [6.279, 9.648, 10.787], [3.759, 6.742, 20.27], [3.143, 5.212, 18.047], [3.47, 3.217, 22.309], [-0.412, 3.22, 23.783], [-0.225, 8.451, 19.649], [4.643, 5.085, 19.493], [4.885, 4.972, 21.826], [2.355, 4.967, 22.021], [2.03, -0.284, 23.832], [3.882, 3.298, 20.15], [6.133, 1.466, 23.409], [8.342, 5.0, 19.294], [7.607, 4.967, 22.021], [6.134, 8.465, 23.409], [3.832, 8.753, 17.861], [1.094, 8.171, 17.753], [6.266, 1.327, 18.827], [7.279, 6.715, 23.833], [4.838, 3.22, 23.781], [4.882, 1.47, 21.824], [2.36, 10.044, 18.03], [0.884, 8.464, 23.411], [-0.105, 4.879, 18.483], [8.936, 3.222, 20.202], [0.884, 4.966, 23.412], [3.471, 6.717, 22.31], [6.894, 3.18, 13.127], [1.0, 6.68, 19.893], [0.884, 1.466, 23.409], [-0.412, -0.28, 23.782], [6.456, 4.355, 19.204], [8.721, 3.217, 22.309], [8.72, 6.718, 22.309], [-0.412, 6.721, 23.785], [-0.367, 1.47, 21.826], [0.904, -0.24, 19.442], [6.794, 9.404, 13.311], [1.392, 6.108, 17.898], [7.792, 0.044, 18.593], [2.356, 8.466, 22.021], [8.987, 8.619, 18.166], [-0.172, 1.633, 19.77], [7.28, -0.285, 23.832], [1.12, 6.321, 15.94], [7.268, 7.61, 17.625], [1.171, 3.055, 20.041], [2.029, 6.714, 23.834], [2.356, 1.468, 22.02], [9.747, 8.789, 14.922], [7.606, 8.467, 22.021], [1.016, 8.33, 15.6], [2.03, 3.216, 23.835], [9.248, 1.386, 18.116], [8.72, -0.282, 22.308], [3.742, -0.335, 20.123], [4.507, 1.502, 19.602], [8.987, -0.257, 20.242], [3.469, -0.283, 22.308], [4.838, -0.279, 23.782], [-0.365, 4.971, 21.827], [7.606, 1.468, 22.019], [4.837, 6.72, 23.785], [7.857, 9.469, 15.019], [-0.366, 8.47, 21.825], [7.006, 7.71, 15.623], [5.579, 6.76, 18.432], [6.135, 4.966, 23.411], [4.885, 8.47, 21.826], [8.064, 5.805, 17.478], [6.601, 8.956, 19.251], [7.28, 3.216, 23.834], [4.774, 8.366, 19.599], [8.743, 6.744, 20.175], [7.335, 2.975, 16.814], [4.653, 0.241, 15.657], [7.495, 1.019, 14.763], [2.12, 8.641, 11.534], [1.894, 10.06, 16.078], [7.168, 9.916, 16.808], [0.715, 4.788, 20.27], [1.218, 3.003, 15.562], [5.776, 2.721, 11.783], [3.365, 1.266, 17.97], [3.058, 0.764, 10.244], [4.372, 6.583, 15.825], [8.645, 5.722, 14.358]]}, "run_times": ["melt and quench of 2 cells with the learned potential PET-MAD, 64 runs (158 atoms): 2,617 to 5,335 s each on 4 vCPUs (AMD EPYC, Intel Xeon).", "r²SCAN relaxation, 125 runs (158 atoms): 124 to 1,173 s each on 16 vCPUs (AMD EPYC, Intel Xeon).", "HSE06 single point, 4 runs (158 atoms): 615 to 832 s each on 16 vCPUs (Intel Xeon)."]}